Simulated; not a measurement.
{"formula": "KZnNpS3", "space_group": "Cmcm", "property": "electric field gradients and quadrupole couplings", "method": {"name": "r²SCAN+rVV10", "program": "dft", "known_error": "In our tests on 74 crystals, none a known magnet or with a U, 83 quadrupole couplings lay typically 10% from the measured ones, but small ones can be far off, and in four salts with nearly degenerate d orbitals Fe's Mössbauer splittings were mostly 1.6 to 3 times too large."}, "notes": ["The gradients are for atoms at rest. Vzz is the tensor's principal value of largest size. A coupling is the size of eQVzz/h, for the isotope's tabulated quadrupole moment Q (Stone, IAEA, INDC(NDS)-0833, 2021). A site's number counts its element's sites in the structure's order.", "Spin–orbit coupling is left out, which can move the gradients at and beside Np. In our tests it moved some heavy elements' by next to nothing, and Bi's in Bi₂Se₃ by over half.", "The gradients are those of the magnetic state, whose order, uneven filling of the orbitals or slight distortion can give a site a gradient or an asymmetry that the structure's symmetry forbids. Where it makes a site's atoms differ, the largest is given. An NQR line leaves out the hyperfine field of that order, which would split it.", "The remaining notes are on the crystal's structure and ground state.", "A partly filled 5f shell has several states in r²SCAN, and a calculation can end in one that is up to 0.1 eV per atom above the lowest, with another gap and another ranking of the magnetic orders.", "The ground state's moments on neptunium are the spins alone, without the orbital moments that spin–orbit coupling brings. The real moments on neptunium, and their order, may be quite different, or they may vanish.", "r²SCAN puts the filled 5f levels of neptunium too high and the empty ones too low, so the real gap may be much wider than r²SCAN's.", "With spin–orbit coupling a gap in r²SCAN+rVV10 is usually too narrow, so it needn't be nearer the real one than the gap without.", "r²SCAN+rVV10 can choose the wrong magnetic order, or give one to a crystal that really has none."], "caution": "The crystal's structure or ground state is in some doubt; see the notes after the results.", "values": {"sites": {"K": {"Vzz_1e21_V_per_m2": -0.22, "asymmetry": 0.75, "isotope": "39K", "quadrupole_coupling_size_MHz": 0.323, "highest_NQR_line_MHz": 0.176}, "Zn": {"Vzz_1e21_V_per_m2": -4.88, "asymmetry": 0.25, "Vzz_axis": "along c", "isotope": "67Zn", "quadrupole_coupling_size_MHz": 14.4, "highest_NQR_line_MHz": 4.27}, "Np": {"Vzz_1e21_V_per_m2": null}, "S1": {"Vzz_1e21_V_per_m2": 7.02, "asymmetry": 0.59, "isotope": "33S", "quadrupole_coupling_size_MHz": 11.8, "highest_NQR_line_MHz": 6.22}, "S2": {"Vzz_1e21_V_per_m2": 7.57, "asymmetry": 0.16, "isotope": "33S", "quadrupole_coupling_size_MHz": 12.7, "highest_NQR_line_MHz": 6.38}}}, "structure": {"cell": {"a": 4.049, "b": 13.792, "c": 10.805}, "sites": [["K", "4c", 0, 0.2566, 0.25], ["Zn", "4c", 0, 0.5391, 0.25], ["Np", "4a", 0, 0, 0], ["S", "4c", 0, 0.9376, 0.25], ["S", "8f", 0, 0.371, 0.5716]], "relaxed_in": "r²SCAN+rVV10", "starting_structure": "a calculated one from the Alexandria database"}, "ground_state": {"method": "r²SCAN+rVV10", "program": "dft", "energy_above_hull_meV_per_atom": 41, "magnetic_order": "ferromagnetic", "kind_of_order_is_decided_in_this_method": false}, "notes_on_the_results": {"notes": ["In 10²¹ V/m², Vzz comes out as +18.2 (asymmetry 0.59) at Np. That isn't given as a value, since the f shell may be partly filled, and this calculation can't be relied on for which of its orbitals are filled.", "The remaining notes are on the crystal's structure and ground state.", "The magnetic order is undecided, since the lowest states are too close to rank with confidence.", "The gap depends on the order: in r²SCAN+rVV10 and on the same k-points, another state, with opposed spins and no net moment, has a gap that is 0.08 eV wider."]}, "run_times": {"this_property": ["r²SCAN+rVV10 single point with electric field gradients (12 atoms, 144 k-points, spin-polarised): 39 s on 16 vCPUs (Intel Xeon)."]}}